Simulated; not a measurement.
{"formula": "GaP", "space_group": "F-43m", "property": "sound speeds, the Debye temperature, and rough estimates of the thermal conductivity", "method": {"name": "Christoffel's equation for sound, starting from the crystal as relaxed in r²SCAN", "program": "dft", "run_in": "r²SCAN", "by_quantity": ["Debye temperature, longitudinal speed of sound, transverse speed of sound: r²SCAN, from the elastic constants"], "in_general": "The elastic constants, from strained cells in the ground state's own method, give the speeds and the Debye temperature. Cahill's model gives the conductivity of a glass, and Slack's formula a rough one for the crystal, with no scattering calculated and the anharmonicity guessed from Poisson's ratio. In our test on 51 measured crystals, with r²SCAN's elastic constants, Slack's was typically off by a factor of 2.6, either way. The ground state's own program gives the stresses. Our own scripts fit the elastic constants to them, and apply the published formulas."}, "structure": {"cell": {"a": 5.451}, "sites": [["Ga", "4a", 0, 0, 0], ["P", "4c", 0.25, 0.25, 0.25]], "relaxed_in": "r²SCAN", "starting_structure": "a measured one from the Crystallography Open Database"}, "values": {"longitudinal_sound_speed_of_a_polycrystal_in_km/s": 6.32, "shear_sound_speed_of_a_polycrystal_in_km/s": 3.75, "Debye_mean_of_the_sound_speeds_in_km/s": 4.12, "highest_sound_speed_in_any_direction_in_km/s": 6.7, "lowest_sound_speed_in_any_direction_in_km/s": 3.15, "acoustic_impedance_of_a_polycrystal_in_MRayl": 26.1, "Debye_temperature_from_the_elastic_constants_in_K": 450, "least_lattice_thermal_conductivity_at_300_K_by_Cahill's_model_in_W/(m_K)": 0.91, "lattice_thermal_conductivity_at_300_K_by_Slack's_formula_in_W/(m_K)": 43.1}, "notes_on_the_results": {"notes": ["Sound, from the elastic constants by the DFT code's r²SCAN: in a polycrystal 6.32 km/s lengthwise and 3.75 in shear, from a bulk modulus of 87.8 GPa, a shear modulus of 57.9 GPa and a density of 4.13 g/cm³. Its acoustic impedance is 26.1 MRayl.", "The three waves' speeds in km/s are 5.87, 4.21 and 4.21 along a. Over all directions they range from 3.15 to 6.70.", "Debye temperature: 450 K, from a mean speed of 4.12 km/s, which is over the single crystal's directions and weights the slowest waves most.", "Cahill's model gives 0.91 W/(m K) at 300 K for the conductivity that its lattice would have as a glass, which is roughly the least that it could have.", "Slack's formula gives 43 W/(m K) at 300 K, for 2 atoms in the primitive cell and a Grüneisen parameter of 1.41, which is only guessed from Poisson's ratio, 0.23. No scattering of phonons was calculated."]}, "run_times": {"this_calculation": ["r²SCAN relaxation in a fixed cell for the elastic constants, 2 runs (2 atoms, 432 k-points, 3 steps): 7 s each on 4 vCPUs (Intel Xeon)."]}}